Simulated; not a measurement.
{"formula": "Al2Se2S", "space_group": "C2/m", "property": "Bader charges", "method": {"name": "r²SCAN+rVV10, with Bader's analysis of the density", "program": "our DFT code", "known_error": "In our tests on over 100 crystals, our DFT code's and VASP's mean charges of an element differed by 0.01 e in the median, and by about 0.3 e at most, in perchlorates, where our DFT code's match a calculation with all the electrons."}, "notes": ["A Bader charge is not an oxidation state: in a salt it's usually smaller, and in an alloy it also counts how the atoms share the space.", "Our own script averages the atoms' charges, and gives any maximum of the density on a bond between two like atoms of a non-metal or metalloid to those atoms.", "The remaining notes are on the crystal's structure and ground state.", "The gap in r²SCAN+rVV10 is typically 20 to 30% too narrow, by our tests."], "values": {"mean_charges_e": {"Al": 2.28, "Se": -1.47, "S": -1.61}, "mean_basin_volumes_Å3": {"Al": 5.7, "Se": 35.9, "S": 30.3}}, "structure": {"cell": {"a": 19.675, "b": 3.666, "c": 6.293, "beta": 89.26}, "sites": [["Al", "4i", 0.1229, 0, 0.4085], ["Al", "4i", 0.333, 0, 0.0154], ["Se", "4i", 0.1133, 0, 0.7786], ["Se", "4i", 0.4343, 0, 0.7489], ["S", "4i", 0.2192, 0, 0.1977]], "relaxed_in": "r²SCAN+rVV10", "starting_structure": "a calculated one from the Alexandria database"}, "ground_state": {"method": "r²SCAN+rVV10", "program": "our DFT code", "energy_above_hull_meV_per_atom": 58, "magnetic_order": "none"}, "run_times": {"this_property": ["Our DFT code, r²SCAN+rVV10 single point with Bader charges (10 atoms, 160 k-points): 27 s on 4 vCPUs (AMD EPYC)."]}}